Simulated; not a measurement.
{"material": "amorphous SiO₂/largely crystalline HfO₂ with an oxide layer of 50% Ga and 50% In, at 10.9×10¹⁴ cations/cm²", "family": "thinner and thicker dipole layers between amorphous silica and largely crystalline hafnia", "design": {"dopant": "In", "codopant": "Ga", "share": 50, "cations": 12}, "added_cations_1e14_per_cm2": {"Ga": 5.44, "In": 5.44}, "method": "Learned potentials made this structure. NEP89 quenched the two films, and PET-MAD relaxed them, and then, with every mass set to 25 u, melted the middle of the stack at 5000 K, held it at 3200 K for 4.5 ps, cooled it to 1400 K in 9 ps and then to 100 K, and relaxed it. r²SCAN at 500 eV (PAW, Γ point, dipole correction) then relaxed it for up to 12 steps, towards 0.12 eV/Å. Atoms tagged 0 stayed where the potentials put them, and those tagged 2 moved as one body. The undoped stacks' and crystalline oxides' values were calculated beforehand in the DFT code, with the same PAW files. A threshold shift is the vacuum step of a blank, which is the same stack with a layer of HfO₂, less this stack's. The blank's layer has as many cations as this one. What HSE06 adds to the blank is taken from a blank with eight. No cell was tested for whether bonds still join the silica to the hafnia.", "check_against_measurements": "At this dose the method failed its check. With La, Al and Y, mean shifts from the blank were 0.37 V off, where predicting no shift gives 0.29, though the three came out in the measured order. From the stack with no layer, which wasn't the check's zero, they were 0.20 V off. The measured values were interpolated or scaled from other doses, and the other elements and quantities are unchecked at this one. No measured shift was compared for Ga. No measured shift was compared for In.", "limits": "There is no silicon channel, gate metal or fixed charge, and the layer was put at the interface by hand. The potentials have no explicit long-range electrostatics. PET-MAD's energies favour large dipoles more than r²SCAN's do, so it probably exaggerates differences between layers. The slab's free faces can set its gap. The melt's height is fixed by an assumed volume for each oxide, which the added thickness mostly repeats.", "note": "This is one small glass. Its step scatters from glass to glass by 0.6 to 1.2 V, depending on the layer, so only the mean of many is a prediction. A state's shares are as the DFT code divides it among the atoms, and another division would give other shares.", "zero_of_the_shifts": "The blank only adds HfO₂ to HfO₂, which should shift nothing, yet its vacuum step lies 0.41 ± 0.05 V from that of the stack with no layer, for an unknown cause. So the zero of these shifts is unsure by about that much, and those from the blank were mostly more negative than the measured ones. This layer's mean shift is negative from the blank and positive from the stack with no layer, so the calculation doesn't show which way it moves a threshold.", "threshold_shift_of_all_cells_V": {"mean": -0.045, "standard_error": 0.074, "cells": 126, "mean_from_the_stack_with_no_layer": 0.359}, "r2SCAN": {"vacuum_step_hafnia_less_silica_eV": -3.628, "slab_gap_eV": 1.373, "highest_filled_state_shares": {"Si": 0.04, "O": 0.96, "Hf": 0.0, "Ga": 0.0, "In": 0.0}, "lowest_empty_state_shares": {"Si": 0.02, "O": 0.56, "Hf": 0.05, "Ga": 0.09, "In": 0.27}, "threshold_shift_V": 1.513, "largest_force_left_eV_per_angstrom": 0.113, "dopants": {"Ga": {"effective_coordination_number": 4.01, "oxygen_bond_angstrom": 1.862, "share_of_its_oxygens_on_Si": 0.43, "share_of_its_oxygens_on_Hf": 0.39}, "In": {"effective_coordination_number": 4.78, "oxygen_bond_angstrom": 2.135, "share_of_its_oxygens_on_Si": 0.42, "share_of_its_oxygens_on_Hf": 0.42}}, "Si_O_Si_bridges": 40, "oxygens_on_one_Si": 17, "O_O_bonds": 0}, "structure_from_the_learned_potentials": {"cell_angstrom": [10.5, 10.5, 30.0], "elements": "Si O Si O Si O Si Si O O O Si O Si O O O Si O O O O Si O Si O O O O Si O O O O O O Si Si Si Si Si O O O O O Si O O O O O O O O O Si O O O Si Si O O O Si O Si O O Si Si O O Hf Hf O O Hf O Hf O O O O Hf Hf O Hf O Hf O O Hf O O O O O Hf O Hf O O O O Hf O O O O Hf O O Hf O O Hf Hf O O Hf O Hf Hf O Hf O O O Hf O O O Hf O O O O O O Hf Hf O O Ga O O Ga O In O O In O O In O O In Ga O O O O O O O Ga In Ga In O Ga", "tags": "010100001111110111111101100110010010111010000111100000100001010011010010121221122121122112221112211121211111221211112211122212121221221222121222111111111111111111111111111111", "positions_angstrom": [[3.743, 9.258, 7.329], [5.158, 3.417, 11.05], [0.996, 9.025, 6.487], [5.416, 4.586, 17.356], [5.669, 6.847, 7.495], [3.729, 0.395, 7.542], [1.188, 6.043, 6.168], [9.689, 3.949, 5.936], [9.116, 9.236, 12.469], [3.048, 7.157, 13.539], [7.398, 3.272, 12.397], [8.722, 1.037, 9.369], [2.108, 6.847, 10.177], [1.913, 5.257, 10.44], [6.398, 7.084, 8.92], [1.252, 8.825, 13.359], [3.153, 8.922, 16.154], [6.323, 4.298, 11.714], [0.412, 4.74, 9.957], [8.699, 10.05, 9.992], [5.727, 5.292, 12.84], [9.868, 2.345, 16.779], [3.985, 4.706, 6.289], [3.124, 1.753, 10.637], [6.422, 9.89, 16.591], [5.349, 4.508, 5.363], [6.988, 3.467, 7.197], [8.953, 2.064, 10.623], [1.176, 0.945, 12.289], [10.188, 5.199, 8.602], [9.614, 4.097, 7.564], [0.147, 8.287, 10.411], [8.946, 6.193, 8.886], [3.477, 3.138, 6.528], [1.964, 4.657, 12.003], [4.702, 2.614, 8.609], [4.274, 4.579, 16.236], [1.427, 7.294, 13.776], [3.972, 2.997, 10.026], [4.295, 1.884, 7.225], [8.875, 2.626, 12.15], [2.595, 9.152, 6.18], [4.532, 5.652, 7.54], [8.241, 4.316, 5.231], [0.747, 9.041, 8.098], [3.038, 4.302, 9.737], [0.749, 4.524, 13.084], [8.047, 7.628, 10.88], [0.439, 6.147, 13.249], [8.18, 1.117, 6.193], [0.695, 7.567, 5.821], [9.844, 1.242, 8.202], [0.072, 10.287, 5.999], [0.232, 5.026, 5.35], [3.702, 0.106, 12.61], [2.716, 5.594, 5.764], [6.854, 4.629, 6.046], [5.634, 1.477, 6.412], [7.288, 1.22, 8.604], [1.665, 4.906, 20.37], [9.772, 1.103, 6.551], [9.217, 8.779, 10.834], [5.046, 8.304, 6.992], [3.22, 8.6, 8.722], [7.126, 5.169, 10.594], [7.623, 6.478, 9.79], [6.85, 6.189, 6.555], [1.698, 8.496, 9.539], [0.929, 5.877, 7.779], [10.278, 2.436, 5.752], [2.541, 0.479, 11.5], [7.044, 1.832, 7.108], [1.628, 8.448, 20.781], [3.025, 3.115, 22.756], [5.464, 1.398, 19.27], [1.776, 6.607, 24.343], [5.879, 4.862, 24.766], [6.913, 4.833, 20.852], [2.893, 10.075, 20.628], [0.63, 4.858, 24.769], [1.777, 3.109, 24.342], [4.22, 1.224, 21.026], [8.274, 3.109, 22.757], [1.612, 2.795, 18.618], [6.976, 1.239, 20.67], [9.688, 8.357, 23.238], [7.026, 3.11, 24.343], [7.034, 8.529, 20.473], [2.809, 3.162, 20.577], [0.632, 8.358, 24.763], [4.439, 8.361, 23.238], [5.554, 10.111, 22.953], [4.1, 5.009, 21.074], [5.504, 4.903, 19.351], [9.583, 3.218, 19.24], [0.632, 1.36, 24.766], [8.273, 6.612, 22.756], [6.693, 0.206, 17.983], [1.087, 7.278, 15.426], [3.104, 0.131, 17.219], [3.073, 4.863, 24.715], [8.119, 6.608, 20.648], [0.302, 6.606, 22.953], [4.347, 6.067, 15.535], [9.737, 6.498, 19.381], [1.782, 7.199, 18.633], [8.235, 10.132, 20.69], [9.484, 1.442, 21.104], [0.304, 3.11, 22.952], [3.023, 10.109, 22.755], [2.709, 4.669, 16.819], [9.689, 4.858, 23.24], [9.372, 4.817, 21.186], [4.435, 3.17, 19.488], [0.296, 1.424, 19.391], [1.678, 1.384, 20.828], [8.324, 1.363, 24.714], [1.775, 10.108, 24.34], [0.181, 8.365, 19.256], [6.967, 3.073, 18.865], [1.672, 10.287, 18.724], [9.689, 1.36, 23.239], [5.881, 1.36, 24.768], [7.025, 6.61, 24.342], [8.066, 3.095, 20.674], [3.074, 8.36, 24.713], [2.862, 6.724, 20.516], [3.073, 1.361, 24.708], [9.452, 8.358, 21.073], [8.32, 4.861, 24.711], [4.439, 4.861, 23.239], [6.962, 6.463, 18.92], [8.324, 8.36, 24.715], [8.273, 10.111, 22.757], [1.293, 3.102, 16.406], [5.553, 3.11, 22.954], [3.024, 6.61, 22.756], [5.882, 8.362, 24.765], [7.551, 10.002, 15.416], [0.3, 10.109, 22.953], [4.253, 6.57, 18.98], [4.441, 1.36, 23.237], [7.027, 10.11, 24.344], [5.552, 6.612, 22.951], [6.258, 8.326, 17.06], [10.484, 4.824, 19.672], [8.835, 4.976, 17.076], [9.614, 10.216, 19.22], [10.103, 8.445, 15.685], [5.556, 8.138, 13.766], [8.016, 6.83, 17.061], [2.149, 9.736, 10.566], [4.275, 10.035, 19.0], [7.56, 8.556, 13.725], [2.066, 1.369, 16.1], [9.954, 3.787, 12.466], [5.523, 8.248, 19.109], [9.091, 1.406, 13.248], [4.163, 8.352, 21.043], [8.838, 1.209, 15.299], [0.084, 10.321, 13.157], [1.071, 3.853, 14.553], [8.625, 7.448, 15.083], [7.236, 2.368, 16.063], [5.107, 0.088, 15.786], [9.691, 8.207, 17.443], [10.242, 10.158, 15.026], [4.461, 3.339, 15.223], [4.753, 6.44, 13.741], [2.671, 6.916, 16.793], [5.425, 2.02, 15.998], [3.698, 9.269, 14.06], [4.402, 1.687, 17.525], [8.21, 3.338, 17.386]]}, "structure_after_r2SCAN": {"cell_angstrom": [10.5, 10.5, 30.0], "elements": "Si O Si O Si O Si Si O O O Si O Si O O O Si O O O O Si O Si O O O O Si O O O O O O Si Si Si Si Si O O O O O Si O O O O O O O O O Si O O O Si Si O O O Si O Si O O Si Si O O Hf Hf O O Hf O Hf O O O O Hf Hf O Hf O Hf O O Hf O O O O O Hf O Hf O O O O Hf O O O O Hf O O Hf O O Hf Hf O O Hf O Hf Hf O Hf O O O Hf O O O Hf O O O O O O Hf Hf O O Ga O O Ga O In O O In O O In O O In Ga O O O O O O O Ga In Ga In O Ga", "tags": "010100001111110111111101100110010010111010000111100000100001010011010010121221122121122112221112211121211111221211112211122212121221221222121222111111111111111111111111111111", "positions_angstrom": [[3.743, 9.258, 7.329], [5.087, 3.489, 11.04], [0.996, 9.025, 6.487], [5.455, 4.824, 16.926], [5.669, 6.847, 7.495], [3.729, 0.395, 7.542], [1.188, 6.043, 6.168], [9.689, 3.949, 5.936], [9.13, 9.347, 12.345], [3.0, 7.247, 13.145], [7.348, 3.267, 12.332], [8.714, 1.034, 9.333], [2.092, 6.925, 10.151], [1.933, 5.338, 10.348], [6.398, 7.084, 8.92], [1.265, 8.984, 13.135], [3.097, 9.129, 15.775], [6.314, 4.321, 11.64], [0.435, 4.761, 9.944], [8.668, 10.031, 9.9], [5.814, 5.39, 12.747], [9.861, 2.464, 16.603], [3.985, 4.706, 6.289], [2.986, 1.921, 10.458], [6.357, 10.078, 16.219], [5.349, 4.508, 5.363], [6.988, 3.467, 7.197], [8.944, 2.082, 10.556], [1.13, 1.128, 12.126], [10.188, 5.199, 8.602], [9.614, 4.097, 7.564], [0.146, 8.295, 10.378], [8.946, 6.193, 8.886], [3.477, 3.138, 6.528], [1.982, 4.746, 11.918], [4.702, 2.614, 8.609], [4.279, 4.78, 15.835], [1.396, 7.413, 13.428], [3.946, 3.108, 9.948], [4.295, 1.884, 7.225], [8.846, 2.701, 12.041], [2.595, 9.152, 6.18], [4.532, 5.652, 7.54], [8.241, 4.316, 5.231], [0.747, 9.041, 8.098], [3.08, 4.444, 9.633], [0.653, 4.704, 12.849], [8.039, 7.639, 10.883], [0.335, 6.331, 12.896], [8.18, 1.117, 6.193], [0.695, 7.567, 5.821], [9.844, 1.242, 8.202], [0.072, 10.287, 5.999], [0.232, 5.026, 5.35], [3.678, 0.346, 12.389], [2.716, 5.594, 5.764], [6.854, 4.629, 6.046], [5.634, 1.477, 6.412], [7.288, 1.22, 8.604], [1.565, 5.2, 19.968], [9.772, 1.103, 6.551], [9.22, 8.796, 10.754], [5.046, 8.304, 6.992], [3.22, 8.6, 8.722], [7.158, 5.138, 10.523], [7.627, 6.481, 9.77], [6.85, 6.189, 6.555], [1.685, 8.543, 9.488], [0.929, 5.877, 7.779], [10.278, 2.436, 5.752], [2.466, 0.648, 11.315], [7.044, 1.832, 7.108], [1.524, 8.744, 20.363], [2.908, 3.423, 22.302], [5.379, 1.679, 18.845], [1.659, 6.915, 23.889], [5.763, 5.17, 24.312], [6.814, 5.109, 20.41], [2.76, 10.374, 20.175], [0.513, 5.166, 24.315], [1.66, 3.417, 23.888], [4.093, 1.535, 20.576], [8.158, 3.417, 22.303], [1.584, 3.087, 18.266], [6.859, 1.532, 20.276], [9.571, 8.665, 22.784], [6.91, 3.418, 23.889], [6.919, 8.807, 20.053], [2.71, 3.427, 20.109], [0.515, 8.666, 24.309], [4.322, 8.669, 22.784], [5.437, 10.419, 22.499], [4.009, 5.325, 20.616], [5.419, 5.189, 18.915], [9.55, 3.521, 18.887], [0.515, 1.668, 24.312], [8.157, 6.92, 22.302], [6.626, 0.368, 17.642], [1.084, 7.343, 15.092], [3.074, 0.36, 16.771], [2.956, 5.171, 24.261], [8.017, 6.912, 20.212], [0.185, 6.914, 22.499], [4.302, 6.288, 15.186], [9.654, 6.804, 18.999], [1.682, 7.465, 18.231], [8.105, 10.423, 20.218], [9.374, 1.707, 20.649], [0.188, 3.418, 22.498], [2.906, 10.417, 22.301], [2.743, 4.832, 16.478], [9.572, 5.166, 22.786], [9.261, 5.128, 20.761], [4.366, 3.458, 19.057], [0.176, 1.7, 18.925], [1.554, 1.654, 20.389], [8.207, 1.671, 24.26], [1.658, 10.416, 23.886], [0.086, 8.667, 18.813], [6.919, 3.296, 18.443], [1.584, 10.564, 18.278], [9.572, 1.668, 22.785], [5.764, 1.668, 24.314], [6.908, 6.918, 23.888], [7.981, 3.383, 20.237], [2.957, 8.668, 24.259], [2.749, 7.012, 20.067], [2.956, 1.669, 24.254], [9.341, 8.682, 20.63], [8.204, 5.169, 24.257], [4.322, 5.169, 22.785], [6.874, 6.742, 18.504], [8.207, 8.668, 24.261], [8.156, 10.419, 22.303], [1.274, 3.335, 16.109], [5.436, 3.418, 22.5], [2.907, 6.918, 22.302], [5.765, 8.67, 24.311], [7.502, 10.138, 15.073], [0.183, 10.417, 22.499], [4.143, 6.837, 18.49], [4.324, 1.668, 22.783], [6.91, 10.418, 23.89], [5.436, 6.92, 22.497], [6.136, 8.522, 16.654], [10.391, 5.143, 19.26], [8.823, 5.186, 16.754], [9.502, 10.506, 18.751], [10.093, 8.505, 15.304], [5.479, 8.287, 13.389], [7.926, 7.013, 16.654], [2.073, 9.853, 10.461], [4.17, 10.33, 18.582], [7.474, 8.651, 13.378], [2.028, 1.626, 15.711], [9.863, 3.927, 12.295], [5.411, 8.536, 18.676], [9.14, 1.514, 13.135], [4.064, 8.634, 20.585], [8.861, 1.258, 15.149], [0.06, 10.485, 12.969], [0.939, 4.128, 14.352], [8.575, 7.553, 14.717], [7.235, 2.519, 15.711], [5.066, 0.301, 15.427], [9.59, 8.408, 17.051], [10.294, 10.265, 14.849], [4.479, 3.567, 14.798], [4.71, 6.588, 13.381], [2.701, 7.12, 16.459], [5.416, 2.22, 15.547], [3.605, 9.372, 13.673], [4.371, 1.958, 17.085], [8.156, 3.559, 16.978]]}, "run_times": ["melt and quench of 2 cells with the learned potential PET-MAD, 64 runs (174 atoms): 2,272 to 5,808 s each on 4 vCPUs (AMD EPYC, Intel Xeon).", "r²SCAN relaxation, 127 runs (174 atoms): 98 to 1,355 s each on 16 vCPUs (AMD EPYC, Intel Xeon).", "HSE06 single point, 4 runs (174 atoms): 565 to 763 s each on 16 vCPUs (AMD EPYC)."]}